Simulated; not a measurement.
{"formula": "Sr4ZnGa", "space_group": "P4/mmm", "property": "electric field gradients and quadrupole couplings", "method": {"name": "r²SCAN+rVV10", "program": "dft", "known_error": "These runs use the DFT code's usual PAW data, as the ground state did."}, "notes": ["The gradients are for atoms at rest. Vzz is the tensor's principal value of largest size. A coupling is the size of eQVzz/h, for the isotope's tabulated quadrupole moment Q (Stone, IAEA, INDC(NDS)-0833, 2021). A site's number counts its element's sites in the structure's order.", "The gradients are those of the magnetic state, whose order, uneven filling of the orbitals or slight distortion can give a site a gradient or an asymmetry that the structure's symmetry forbids. Where it makes a site's atoms differ, the largest is given. An NQR line leaves out the hyperfine field of that order, which would split it."], "caution": "Some of these results are doubtful; see the notes after them.", "structure": {"cell": {"a": 3.915, "c": 14.361}, "sites": [["Sr", "2g", 0, 0, 0.3709], ["Sr", "2h", 0.5, 0.5, 0.1301], ["Zn", "1a", 0, 0, 0], ["Ga", "1d", 0.5, 0.5, 0.5]], "relaxed_in": "r²SCAN+rVV10", "starting_structure": "a calculated one from the Alexandria database"}, "values": {"sites": {"Sr1": {"Vzz_1e21_V_per_m2": 0.4, "asymmetry": 0.0, "isotope": "87Sr", "quadrupole_coupling_size_MHz": 2.92, "highest_NQR_line_MHz": 0.487}, "Sr2": {"Vzz_1e21_V_per_m2": 0.97, "asymmetry": 0.0, "isotope": "87Sr", "quadrupole_coupling_size_MHz": 7.18, "highest_NQR_line_MHz": 1.2}, "Zn": {"Vzz_1e21_V_per_m2": -0.02}, "Ga": {"Vzz_1e21_V_per_m2": -3.74, "asymmetry": 0.0, "Vzz_axis": "along c", "isotope": "69Ga", "quadrupole_coupling_size_MHz": 15.4, "highest_NQR_line_MHz": 7.72}}}, "ground_state": {"method": "r²SCAN+rVV10", "program": "dft", "energy_above_hull_meV_per_atom": 18, "magnetic_order": "ferromagnetic"}, "notes_on_the_results": {"notes": ["At Sr1, Sr2 and Zn, a coarser mesh of k-points may change the gradient by up to a quarter, or by 0.04 × 10²¹ V/m² where it is small.", "At Zn the asymmetry comes out as 0.00, and 67Zn's coupling and highest NQR line as 0.05 and 0.015 MHz. Only Vzz is given as a value, and it shows only that the gradient is near zero, since in a metal so small a one may be mostly the k-mesh's noise.", "The remaining notes are on the crystal's structure and ground state.", "DFT often gives a metal weak moments that the real one lacks, so this one's may not be real."]}, "run_times": {"this_property": ["r²SCAN+rVV10 single point with electric field gradients (6 atoms, 1,800 k-points, spin-polarised): 2.7 min on 4 vCPUs (Intel Xeon).", "r²SCAN+rVV10 single point with electric field gradients on a coarser k-mesh as a check (6 atoms, 864 k-points, spin-polarised): 1.7 min on 4 vCPUs (Intel Xeon).", "Together these used 18 vCPU-minutes."]}}